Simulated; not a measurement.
{"formula": "LaPO4", "space_group": "P2_1/c", "property": "relaxed structure and ground state", "method": {"name": "SCAN", "program": "VASP 6.6.1", "in_general": "The crystal is relaxed with density functional theory in VASP, a plane-wave PAW code, using SCAN, a meta-GGA functional, with spin. DFT starts from a learned potential's guess (PET-MAD or PET-OMat) where that lies near the starting structure, and from the starting structure too where the guess goes far. A few collinear magnetic orders are tried wherever a moment survives, and the relaxation keeps the starting symmetry unless such an order lowers it. All this is at 0 K, for perfectly ordered crystals, without zero-point energy, spin–orbit coupling, a Hubbard U or long-range dispersion forces. VASP gives the energies, forces and stresses, and our own optimiser moves the atoms and the cell, with the stress corrected for the finite cutoff."}, "values": {"volume_Å3_per_atom": 12.77, "density_g_per_cm3": 5.07, "formation_energy_eV_per_atom": -3.342, "band_gap_eV": 5.49, "least_direct_gap_eV": 5.51, "magnetic_order": "none"}, "structure": {"cell": {"a": 6.491, "b": 7.082, "c": 8.281, "beta": 126.39}, "sites": [["La", "4e", 0.1819, 0.1604, 0.2832], ["P", "4e", 0.3068, 0.6643, 0.1948], ["O", "4e", 0.1141, 0.6701, 0.6191], ["O", "4e", 0.1975, 0.5078, 0.2521], ["O", "4e", 0.3271, 0.6081, 0.0253], ["O", "4e", 0.4197, 0.2172, 0.1308]], "relaxed_in": "SCAN", "starting_structure": "a measured one from the Crystallography Open Database", "before_relaxation": {"space_group": "P2_1/c", "cell": {"a": 6.503, "b": 7.071, "c": 8.28, "beta": 126.59}, "sites": [["La", "4e", 0.1809, 0.1603, 0.2815], ["P", "4e", 0.3074, 0.6639, 0.1953], ["O", "4e", 0.1165, 0.6685, 0.6201], ["O", "4e", 0.1974, 0.5077, 0.2497], ["O", "4e", 0.327, 0.6071, 0.0252], ["O", "4e", 0.4176, 0.2168, 0.1277]]}}, "measured": ["Measured at an unlisted temperature: a = 6.503 Å, b = 7.071 Å, c = 8.280 Å and β = 126.59° (Ni et al., American Mineralogist 80, 21, 1995; COD 9001647). The relaxed volume is 0.2% larger. In the measured cell, the relaxed fractional coordinates put every atom within 0.03 Å of its measured place."], "notes_on_the_results": {"notes": ["Relaxed LaPO₄: space group P2_1/c, 24 atoms in the primitive cell, 12.77 Å³ per atom, 5.07 g/cm³", "Neighbours: La has 9 O at 2.48 to 2.76 Å [1 more O at 3.18 Å]. P has 4 O (2 at 1.53, 1 at 1.54 and 1 at 1.55 Å). O1 has 1 P at 1.55 Å and 3 La (1 at 2.61, 1 at 2.68 and 1 at 2.76 Å). O2 has 1 P at 1.53 Å and 2 La at 2.48 and 2.54 Å. O3 has 1 P at 1.54 Å and 2 La at 2.51 and 2.61 Å. O4 has 1 P at 1.53 Å and 2 La at 2.48 and 2.54 Å.", "Formation energy: −3.342 eV per atom, from double hcp La (space group P6_3/mmc), black P (space group Cmce; measured enthalpies start from red P or else from white P, which lies higher) and O₂ molecules.", "Magnetism: no moments survive from a start with parallel spins.", "Band gap (SCAN): 5.49 eV, indirect, from the zone-boundary point k = (0.5, 0, 0) to a point near k = (0.31, 0.01, −0.37). The least direct gap is 5.51 eV, at the zone-boundary point k = (0.5, 0, 0). Here k is in the reciprocal axes of the conventional cell."]}, "run_times": {"this_calculation": ["VASP, SCAN single point (24 atoms, 16 k-points, spin-polarised, light settings): 6.1 min on 4 vCPUs (AMD EPYC).", "VASP, SCAN single point (24 atoms, 72 k-points): 6.5 min on 16 vCPUs (Intel Xeon).", "The learned potential PET-OMat, finite-difference Hessian to precondition DFT's relaxation (24 atoms): 12 s on 4 vCPUs (AMD EPYC).", "VASP, SCAN relaxation (24 atoms, 16 k-points, 3 steps): 8.0 min on 16 vCPUs (AMD EPYC).", "VASP, SCAN single point with band energies (24 atoms, 36 k-points, bands at 132 k-points): 23 min on 16 vCPUs (AMD EPYC).", "Together these used 10 vCPU-hours."]}}